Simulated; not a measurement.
{"formula": "MnPtSn", "space_group": "F-43m", "property": "orbital make-up of the electronic states", "method": {"name": "r²SCAN, with Löwdin's projections of the states", "program": "our DFT code", "known_error": "In our tests on 61 crystals, our DFT code and VASP agreed within 0.05 eV on a centre and 1 point on a share nine times in ten, but another choice of orbitals often changes a share by 10 to 60% of itself, and typically moves a centre by 0.1 eV, or by 0.3 for an early metal's d and 0.7 for a metal's p."}, "notes": ["Our DFT code projects the states on free atoms' orbitals, made orthogonal by Löwdin's method, and our own script averages over energy, so counts and shares are approximate.", "A shell's centre is the mean energy of the middle 80% of its filled states, over all its element's atoms, and its marks are the means around their 10% and 90% points. Its count includes its share of the bonds, so a formally empty shell has one too.", "Energies are from the Fermi level, and states are counted down to −12 eV, or −17 for Sn 5s and Sn 5p. A shell may have gaps between its marks, so its centre is a mean and needn't be a level. Weight in a distant band can pull a mark far out, and the centre too.", "Densities of states are of both spins, and are converged to about 5%, except beside narrow peaks and in dips. Those at the Fermi level are averaged over about 0.1 eV, so beside a steep edge they take in its tail.", "The rest of the states lies in shells that aren't named, such as most elements' outer s, or in no orbital, as between the atoms. Most metals' empty p shells aren't projected on, so their neighbours' counts and shares take in part of that weight.", "These states are calculated without spin–orbit coupling, which would split Pt 5d and Sn 5p.", "The remaining notes are on the crystal's structure and ground state.", "r²SCAN can give a metal moments that are too large, or that the real one lacks, and can choose the wrong order.", "r²SCAN's large moments on Mn made several metals' volumes over 5% too large in our tests."], "caution": "The crystal's structure or ground state is in some doubt; see the notes after the results.", "structure": {"cell": {"a": 6.206}, "sites": [["Mn", "4a", 0, 0, 0], ["Pt", "4c", 0.25, 0.25, 0.25], ["Sn", "4b", 0.5, 0.5, 0.5]], "relaxed_in": "r²SCAN", "starting_structure": "a measured one from the Crystallography Open Database"}, "values": {"filled_shells": {"Mn 3d": {"electrons_per_atom": 5.5, "centre_eV": -2.99, "lower_mark_eV": -4.6, "upper_mark_eV": -1.4}, "Pt 5d": {"electrons_per_atom": 9.1, "centre_eV": -3.71, "lower_mark_eV": -5.1, "upper_mark_eV": -1.9}, "Sn 5s": {"electrons_per_atom": 1.5, "centre_eV": -7.63, "lower_mark_eV": -9.4, "upper_mark_eV": -2.2}, "Sn 5p": {"electrons_per_atom": 3.0, "centre_eV": -3.22, "lower_mark_eV": -5.7, "upper_mark_eV": -0.4}}, "states_at_the_fermi_level_per_eV_per_atom": 0.56, "mean_states_per_eV_per_atom_in_ranges_from_the_fermi_level": {"−1.5 to 0 eV": 0.53, "−0.3 to 0 eV": 0.58, "0 to 0.3 eV": 0.49, "0 to 1.5 eV": 0.29}, "shares_at_the_fermi_level_percent": {"Sn 5p": 38, "Mn 3d": 30, "Pt 5d": 15, "Sn 5s": 3, "the rest": 14}, "states_at_the_fermi_level_per_eV_per_atom_of_its_element": {"Mn 3d": 0.5, "Pt 5d": 0.25, "Sn 5s": 0.058, "Sn 5p": 0.64}}, "ground_state": {"method": "r²SCAN", "program": "our DFT code", "energy_above_hull_meV_per_atom": 0, "magnetic_order": "ferromagnetic"}, "notes_on_the_results": {"notes": ["Within 1.5 eV of the Fermi level the density of states, per eV and atom and averaged over about 0.1 eV, is highest (0.59) at −0.55 eV. Within 1.5 eV of the Fermi level it is lowest (0.16) at the upper end of that range.", "The remaining notes are on the crystal's structure and ground state.", "Learned potentials relaxed some other structures of this formula and put them higher, and DFT didn't calculate them, so one may still be lower."]}, "run_times": {"this_property": ["Our DFT code, r²SCAN single point with density of states (3 atoms, 10×10×10 k-mesh, 18×18×18 k-mesh for the density of states, spin-polarised): 18 s on 4 vCPUs (AMD EPYC)."]}}